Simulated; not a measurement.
{"material": "amorphous Zr₅₈Hf₃₀La₁₂ oxynitride with 27% N", "family": "amorphous high-κ oxides", "design": {"base": "Zr", "second": "Hf", "second_percent": 30, "third": "La", "third_percent": 12, "fourth": null, "fourth_percent": 0, "nitrogen": 27}, "nominal_atomic_percent": {"Hf": 11.07, "La": 4.43, "N": 17.03, "O": 46.06, "Zr": 21.41}, "method": "One cell of this glass, which learned potentials quenched from the melt and DFT then relaxed. One cell's values scatter about the glass's. Springs kept the hot anions from pairing. So fast a quench leaves more disorder than a real glass has, and the composition may really crystallise or unmix. VASP then calculated the cells in r²SCAN+rVV10 at one k-point, without spin. A cell counts as relaxed if no force is over 0.15 eV/Å. A learned potential proposes how the ions follow a strain or a field, and directions in which it slides are pinned. That can leave one cell's modulus a fifth too high. The moduli are Voigt's averages, an upper bound. Neighbours are counted within 1.32 times the cation's usual distance to its three nearest anions, and their means are over the cations. The mean bond length averages each kind of bond's median. The formation energy is from the elements' crystals and molecules, whose runs had their own cutoff and k-meshes, with no correction. The electrons' responses are plain r²SCAN's. The spectrum is of independent electrons on a finer mesh, with the empty bands raised by HSE06's shift. Tauc's line is fitted where α is 30,000 to 200,000 per cm, and no gap is given where it ends well below the cells' lowest transitions. The index is at 633 nm, from ε∞ in a finite field, with that spectrum's dispersion.", "check_against_measurements": {"summary": "Against measurements on dense films and bulk glasses of oxides and oxynitrides, this method's mean error, and its root-mean-square error in a change, were: density 1% low and 5% (45 cases); Young's modulus 18% low and 21% (29 cases); index 1% high and 3% (34 cases); dielectric constant κ 3% low and 37% (76 cases); Tauc gap 13% low and 23% (31 cases, and 1 with no value). Over amorphous materials of all sorts, they were 1% high and 2% for 50 bond lengths, and 1% high and 13% for 53 coordination numbers. No formation energy or thermal conductivity was compared.", "properties": {"density": {"bar": "met", "least_change_taken_as_resolved": "12%"}, "Young's modulus": {"bar": "missed, with an error in a change of 21% (23% among films), against a bar of 11% and 64% for predicting no change", "least_change_taken_as_resolved": "26%"}, "refractive index": {"bar": "missed, with an error in a change of 4.1% among films, against a bar of 3.5% and 19% for predicting no change", "least_change_taken_as_resolved": "7%"}, "dielectric constant κ": {"bar": "missed, with an error in a change of 37% (45% among films), against a bar of 15% and 90% for predicting no change", "least_change_taken_as_resolved": "57%"}, "Tauc gap": {"bar": "missed, with an error in a change of 23%, against a bar of 9% and 39% for predicting no change", "least_change_taken_as_resolved": "26%"}, "mean bond length": {"bar": "missed, with an error in a change of 2.7% among films, against a bar of 2% and 22% for predicting no change", "least_change_taken_as_resolved": "4%"}, "mean coordination number": {"bar": "missed, with an error in a change of 13% (15% among films), against a bar of 10% and 69% for predicting no change", "least_change_taken_as_resolved": "17%"}}}, "known_limit": "In the comparison with measurements, five of nine films with much La or Zr had a calculated κ of 1.6 to 1.8 times the measured one, though two of LaLuO₃ had a third too little. So a rise in κ that comes from adding either may not be real.", "atoms_in_the_cell": {"Hf": 11, "La": 4, "N": 18, "O": 47, "Zr": 23}, "density_g_per_cm3": 6.693, "youngs_modulus_gpa": 145.198, "mean_coordination": 6.158, "mean_bond_length_angstrom": 2.208, "formation_energy_ev_per_atom": -3.087, "static_dielectric_constant": 22.739, "refractive_index": 2.337, "tauc_gap_ev": 3.693, "bulk_modulus_gpa": 130.967, "shear_modulus_gpa": 55.199, "electronic_dielectric_constant": 5.175, "hse06_gap_between_levels_at_gamma_ev": 3.708, "failures": [], "structure_from_the_learned_potential": {"cubic_cell_side_angstrom": 11.221, "positions_angstrom": {"Hf": [[4.526, 4.678, 9.663], [4.77, 1.579, 8.469], [5.215, 0.908, 5.2], [0.365, 6.942, 9.751], [6.312, 10.449, 10.665], [10.496, 2.982, 9.279], [6.846, 5.894, 0.523], [0.936, 4.468, 0.563], [3.003, 7.108, 7.989], [5.116, 7.661, 5.148], [9.4, 8.36, 0.868]], "La": [[4.699, 9.846, 2.553], [9.868, 2.566, 5.534], [7.935, 9.338, 5.102], [2.461, 9.987, 5.382]], "N": [[3.74, 0.73, 6.745], [4.705, 5.83, 0.739], [7.318, 9.93, 8.864], [9.204, 0.308, 6.51], [1.28, 9.851, 3.253], [0.45, 2.437, 10.885], [0.886, 6.948, 7.723], [6.297, 0.664, 7.059], [11.148, 4.888, 9.532], [0.182, 2.717, 7.566], [2.396, 3.127, 1.409], [11.062, 9.433, 5.523], [4.565, 10.783, 9.349], [2.362, 3.706, 6.114], [2.812, 8.604, 1.384], [6.547, 4.399, 10.241], [5.25, 3.738, 7.894], [9.785, 7.799, 10.138]], "O": [[11.054, 5.061, 5.869], [7.013, 7.155, 10.245], [3.828, 6.421, 6.327], [3.546, 4.802, 4.023], [2.865, 0.417, 1.351], [0.605, 3.18, 3.649], [0.334, 0.777, 2.056], [9.936, 0.526, 9.327], [10.631, 10.093, 0.574], [2.674, 1.628, 8.869], [0.022, 7.901, 1.671], [5.304, 2.843, 5.02], [8.895, 4.303, 3.996], [0.974, 0.95, 4.996], [6.632, 0.053, 3.799], [8.716, 1.674, 0.825], [6.169, 0.543, 1.084], [6.325, 8.293, 3.728], [4.333, 2.738, 10.456], [9.033, 7.136, 5.094], [8.196, 6.943, 1.53], [2.224, 8.419, 9.705], [3.573, 0.612, 3.905], [1.1, 6.906, 4.645], [8.548, 2.744, 8.811], [9.241, 1.496, 3.393], [4.462, 6.772, 9.32], [7.98, 9.969, 0.691], [5.221, 8.995, 0.315], [9.141, 9.96, 3.122], [2.768, 5.034, 8.579], [6.543, 1.301, 9.801], [3.499, 8.171, 4.015], [6.02, 5.726, 5.132], [1.254, 10.89, 7.49], [4.987, 9.886, 5.411], [1.766, 5.529, 2.367], [1.456, 11.109, 10.51], [7.563, 4.042, 1.388], [9.541, 8.503, 7.384], [7.942, 6.032, 7.611], [8.018, 3.708, 6.386], [1.794, 6.187, 11.044], [6.408, 8.243, 6.749], [10.431, 4.574, 1.382], [3.464, 9.028, 7.442], [5.215, 3.036, 1.851]], "Zr": [[1.386, 10.079, 1.208], [10.504, 10.299, 7.347], [9.203, 3.376, 2.278], [6.388, 2.617, 0.315], [4.418, 4.337, 5.931], [7.973, 0.697, 8.254], [5.46, 9.964, 7.506], [1.961, 1.591, 2.963], [1.659, 7.58, 2.781], [3.884, 4.44, 2.085], [2.47, 1.733, 10.996], [7.28, 4.239, 8.275], [2.592, 10.376, 8.953], [1.443, 4.783, 4.418], [3.772, 7.564, 11.17], [0.995, 4.708, 7.575], [10.435, 0.73, 0.03], [10.848, 7.384, 6.001], [7.931, 0.195, 2.269], [7.963, 5.465, 5.392], [10.859, 10.796, 3.921], [1.92, 1.75, 6.785], [8.1, 7.872, 8.787]]}}, "structure_relaxed_by_dft": {"cubic_cell_side_angstrom": 11.172, "positions_angstrom": {"Hf": [[4.352, 4.657, 9.639], [4.663, 1.634, 8.433], [5.178, 0.938, 5.165], [0.28, 7.211, 9.731], [6.264, 10.57, 10.614], [10.428, 3.212, 9.423], [7.086, 5.88, 0.724], [1.045, 4.457, 0.537], [2.947, 7.121, 7.992], [5.144, 7.61, 5.211], [9.218, 8.333, 0.431]], "La": [[4.763, 9.85, 2.582], [9.805, 2.492, 5.543], [7.893, 9.327, 5.109], [2.4, 9.967, 5.406]], "N": [[3.631, 0.771, 6.697], [5.162, 6.231, 1.365], [7.198, 9.975, 8.791], [9.123, 0.267, 6.553], [1.127, 9.425, 3.134], [0.465, 2.429, 10.876], [0.845, 6.972, 7.602], [6.195, 0.75, 7.05], [0.097, 5.055, 9.68], [0.111, 2.813, 7.69], [2.365, 3.01, 1.512], [11.023, 9.392, 5.535], [4.472, 10.774, 9.348], [2.185, 3.679, 6.008], [2.863, 8.429, 1.299], [6.372, 4.537, 10.254], [5.128, 3.708, 7.85], [9.769, 8.249, 9.529]], "O": [[10.861, 4.999, 5.823], [7.471, 7.303, 10.462], [3.76, 6.463, 6.289], [3.391, 4.881, 3.961], [2.875, 0.258, 1.344], [0.31, 3.144, 3.554], [0.428, 0.635, 2.065], [9.803, 0.347, 9.276], [10.447, 9.997, 0.795], [2.566, 1.566, 8.867], [0.168, 7.647, 0.539], [5.149, 2.876, 4.955], [8.738, 4.101, 3.956], [0.972, 0.9, 4.939], [6.594, 0.103, 3.782], [8.84, 1.614, 0.862], [6.185, 0.655, 1.115], [6.285, 8.273, 3.755], [4.261, 2.687, 10.392], [8.902, 6.989, 4.991], [8.532, 6.905, 1.607], [2.138, 8.33, 9.658], [3.559, 0.503, 3.875], [0.962, 6.794, 4.532], [8.487, 2.817, 9.002], [9.305, 1.333, 3.437], [4.5, 6.766, 9.317], [7.912, 9.974, 0.625], [5.296, 9.095, 0.368], [9.033, 9.87, 3.176], [2.76, 5.07, 8.374], [6.464, 1.384, 9.756], [3.516, 8.175, 4.076], [5.951, 5.676, 5.142], [1.123, 10.833, 7.501], [4.997, 9.866, 5.435], [1.683, 5.536, 2.271], [1.313, 11.013, 10.497], [7.741, 3.975, 1.305], [9.185, 8.474, 7.044], [7.813, 5.973, 7.604], [7.972, 3.595, 6.463], [2.988, 5.283, 11.171], [6.311, 8.18, 6.855], [10.458, 4.566, 1.345], [3.403, 9.046, 7.437], [5.203, 3.228, 1.775]], "Zr": [[1.354, 9.813, 1.118], [10.318, 10.145, 7.483], [9.419, 3.249, 2.288], [6.407, 2.703, 0.323], [4.248, 4.351, 5.895], [7.916, 0.796, 8.212], [5.389, 9.998, 7.508], [1.968, 1.54, 2.953], [2.008, 7.514, 2.911], [3.869, 4.632, 1.986], [2.505, 1.657, 11.038], [7.148, 4.211, 8.299], [2.511, 10.329, 8.93], [1.263, 4.722, 4.302], [4.153, 7.469, 0.091], [0.926, 4.77, 7.496], [10.464, 0.628, 11.125], [10.715, 7.335, 5.897], [7.96, 0.188, 2.254], [7.898, 5.317, 5.333], [10.784, 10.635, 3.863], [1.789, 1.725, 6.83], [7.886, 7.891, 8.555]]}}, "run_times": ["melt and quench on the learned potential PET-MAD-S 1.6 (with VASP's single points, to correct its pressure), 6 runs (98 to 103 atoms): 6,703 to 8,999 s each on 4 vCPUs (AMD EPYC).", "r²SCAN+rVV10 relaxation in VASP, 6 runs (98 to 103 atoms): 586 to 2,304 s each on 16 vCPUs (AMD EPYC, Intel Xeon).", "r²SCAN response to a field in VASP, 4 runs (100 to 103 atoms): 1,865 to 3,655 s each on 16 vCPUs (AMD EPYC).", "r²SCAN+rVV10 force constants in VASP, 4 runs (100 to 103 atoms): 619 to 1,743 s each on 16 vCPUs (AMD EPYC).", "r²SCAN+rVV10 elastic constants in VASP, 6 runs (98 to 103 atoms): 956 to 1,695 s each on 16 vCPUs (AMD EPYC, Intel Xeon).", "HSE06 levels in VASP, 4 runs (100 to 103 atoms): 235 to 363 s each on 16 vCPUs (AMD EPYC, Intel Xeon).", "r²SCAN optical spectrum in VASP, 4 runs (100 to 103 atoms): 537 to 1,299 s each on 16 vCPUs (AMD EPYC)."]}